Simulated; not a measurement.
{"formula": "Bi4As2Se3", "space_group": "P-3m1", "property": "quasiparticle band gap", "method": {"name": "G₀W₀ from r²SCAN, without phonons or spin–orbit coupling", "program": "dft", "known_error": "In our tests on nine simple compounds of Tl, Pb or Bi, G₀W₀ from r²SCAN was 0.7 eV too wide on average without spin–orbit coupling."}, "notes": ["Spin–orbit coupling on Bi can narrow the gap by tenths of an eV or more where its p or d states form a band edge, above all a degenerate one.", "The DFT code gives the quasiparticle levels, and our own scripts extrapolate them in plane waves and k-points and interpolate them onto a denser mesh of k-points."], "structure": {"cell": {"a": 4.174, "c": 16.699}, "sites": [["Bi", "2c", 0, 0, 0.3271], ["Bi", "2d", "1/3", "2/3", 0.1155], ["As", "2d", "1/3", "2/3", 0.7899], ["Se", "1a", 0, 0, 0], ["Se", "2d", "1/3", "2/3", 0.4187]], "relaxed_in": "r²SCAN+rVV10", "starting_structure": "a calculated one from the Alexandria database"}, "values": {"band_gap_eV": 0.6, "gap_type": "direct", "valence_top_at": "Γ", "conduction_bottom_at": "Γ", "least_direct_gap_eV": 0.6, "numerical_error_eV": 0.06, "quasiparticle_weight_at_valence_top": 0.75, "quasiparticle_weight_at_conduction_bottom": 0.78, "gap_between_the_same_states_in_r²SCAN_eV": 0.51, "gap_between_the_same_states_with_bare_exchange_eV": 3.9, "band_gap_with_spin_orbit_eV": null}, "ground_state": {"method": "r²SCAN+rVV10", "program": "dft", "energy_above_hull_meV_per_atom": 30, "band_gap_eV": 0.49, "band_gap_with_spin_orbit_eV": 0.0, "magnetic_order": "none"}, "notes_on_the_results": {"notes": ["G₀W₀ starts from r²SCAN without rVV10, whose gap on this structure is 0.51 eV.", "On 72 k-points, with the screening and the empty bands cut off at 100 eV, G₀W₀'s gap is an unconverged 0.47 eV. Extrapolating the mesh, from 36 and 72 points, changes that by +0.01 eV. Extrapolating the basis, by runs with harder PAW files and cutoffs of up to 260 eV on a coarser mesh, and by a remainder that is fitted to higher cutoffs in small cells, changes it by +0.12 eV. The numerical error is about ±0.06 eV, mostly from the basis.", "The gap with spin–orbit coupling isn't given as a value. The coupling leaves r²SCAN with little or no gap. Adding its shifts all the same would leave 0.08 eV, which may be far out.", "The remaining notes are on the crystal's structure and ground state.", "Spin–orbit coupling takes the ground state's density of states at the Fermi level from 0.00 to 0.03 per eV per atom."]}, "run_times": {"this_property": ["G₀W₀@r²SCAN quasiparticle energies with their ground state, 3 runs (9 atoms): from 17 s (36 k-points, 641 bands, 100 eV screening cutoff) to 43 s (4 k-points, 2,483 bands, 260 eV screening cutoff) on 16 vCPUs (AMD EPYC), summing to 87 s.", "G₀W₀@r²SCAN quasiparticle energies with their ground state, 3 runs (9 atoms, 4 k-points): from 12 s (641 bands, 100 eV screening cutoff) to 51 s (1,297 bands, 165 eV screening cutoff) on 4 vCPUs (AMD EPYC), summing to 85 s.", "r²SCAN+rVV10 single point with band energies, 2 runs (9 atoms, 144 k-points): 9 s (bands at 2 k-points) and 11 s (bands at 13 k-points) on 4 vCPUs (AMD EPYC).", "r²SCAN single point (9 atoms, 36 k-points): 5 s on 4 vCPUs (AMD EPYC).", "r²SCAN single point (9 atoms, 225 k-points): 7 s on 4 vCPUs (Intel Xeon 6975P-C).", "r²SCAN single point with band energies, 3 runs (9 atoms, 144 k-points): from 10 s (bands at 35 k-points) to 16 s (bands at 95 k-points) on 4 vCPUs, summing to 40 s.", "r²SCAN+SOC single point with band energies (9 atoms, 98 k-points, with a search for the band edges over many further k-points): 24 s on 16 vCPUs (AMD EPYC).", "Together these used 40 vCPU-minutes."]}}